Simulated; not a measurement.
{"material": "amorphous Hf₆₀La₄₀ oxynitride with 17% N", "nominal_atomic_percent": {"Hf": 22.56, "La": 15.04, "N": 10.61, "O": 51.79}, "how_its_cells_were_made": "The learned potential PET-MAD-S 1.6 cooled 6 melts of about 100 atoms (starting temperature 4400 to 4500 K) at 96 to 99 K/ps, with its pressure corrected to DFT's, to 45% of their starting temperature, and then to 300 K in a few ps. VASP, in r²SCAN+rVV10 without spin, then relaxed each glass's atoms and volume at 0 K. Springs kept the hot anions from pairing. So fast a quench leaves more disorder than a real glass has, and the composition may really crystallise or unmix.", "cell": "Number 1 of 6. One cell's values scatter about the glass's.", "atoms_in_the_cell": {"Hf": 23, "La": 15, "N": 11, "O": 52}, "structure": {"method": "A learned potential's quench, last relaxed in r²SCAN+rVV10 by our DFT code.", "cubic_cell_side_angstrom": 11.318, "positions_angstrom": {"Hf": [[1.46, 3.18, 8.76], [4.91, 8.62, 2.19], [1.12, 5.65, 6.16], [2.33, 3.43, 3.03], [5.2, 3.21, 9.58], [1.24, 2.06, 5.71], [5.74, 9.08, 5.13], [2.81, 1.86, 0.17], [3.42, 6.17, 3.96], [7.29, 10.29, 1.73], [6.27, 0.27, 10.4], [6.42, 6.04, 9.0], [6.92, 1.13, 6.86], [0.92, 11.09, 10.11], [1.06, 9.44, 1.34], [7.77, 1.05, 3.89], [9.4, 8.81, 3.48], [7.22, 6.47, 3.83], [11.01, 3.77, 0.15], [9.39, 5.57, 9.75], [1.11, 6.98, 9.41], [6.64, 9.38, 8.17], [6.97, 6.61, 0.68]], "La": [[10.91, 1.06, 2.38], [4.58, 3.53, 5.99], [4.54, 0.98, 3.06], [10.36, 11.09, 6.57], [3.62, 0.09, 7.3], [3.84, 7.28, 7.45], [9.64, 9.07, 10.33], [8.93, 7.25, 6.57], [1.56, 9.25, 4.89], [3.7, 9.18, 10.52], [7.68, 3.28, 1.17], [9.39, 3.62, 5.65], [3.41, 5.37, 0.19], [11.23, 5.93, 2.68], [9.34, 1.69, 9.42]], "N": [[0.94, 1.87, 10.4], [1.14, 3.99, 4.84], [3.21, 3.45, 9.99], [5.13, 7.37, 3.87], [9.45, 5.06, 0.47], [5.65, 10.18, 3.39], [0.94, 8.7, 10.59], [8.87, 10.74, 2.94], [6.11, 4.9, 10.65], [7.45, 8.22, 1.92], [6.11, 1.75, 4.99]], "O": [[10.53, 10.94, 9.01], [0.87, 10.46, 3.07], [10.47, 5.6, 6.2], [10.41, 7.07, 9.03], [2.06, 1.59, 2.14], [5.04, 7.21, 0.72], [7.95, 10.66, 11.16], [8.57, 8.99, 8.12], [7.05, 2.19, 10.34], [1.49, 6.91, 4.47], [5.16, 4.82, 8.06], [0.46, 3.64, 2.01], [2.93, 8.68, 1.97], [2.65, 2.4, 7.28], [9.28, 6.69, 3.69], [1.48, 11.26, 6.12], [1.39, 5.05, 8.08], [3.69, 3.27, 1.41], [5.97, 10.53, 6.6], [2.4, 11.0, 0.29], [7.98, 7.08, 10.31], [10.48, 3.87, 9.43], [3.05, 2.0, 4.58], [4.64, 1.4, 10.79], [7.54, 5.3, 5.33], [10.91, 8.23, 2.13], [6.27, 7.85, 6.83], [9.69, 2.24, 0.46], [5.13, 10.47, 9.15], [10.85, 1.44, 4.84], [0.96, 5.45, 10.86], [6.73, 1.11, 2.05], [8.38, 2.41, 7.34], [7.69, 8.39, 4.72], [8.34, 0.24, 5.67], [3.77, 9.18, 5.89], [5.62, 7.92, 9.25], [0.05, 2.22, 7.41], [5.41, 10.18, 0.64], [10.42, 9.04, 5.24], [2.4, 10.51, 8.89], [3.33, 5.7, 5.93], [7.45, 0.08, 8.65], [6.97, 5.32, 2.22], [11.01, 10.74, 0.5], [8.13, 5.45, 8.19], [1.49, 7.52, 7.34], [5.34, 1.99, 7.89], [3.12, 6.98, 9.68], [8.78, 2.64, 3.4], [4.13, 4.35, 3.83], [2.34, 5.53, 2.36]]}}, "density": {"method": "The volume that VASP's r²SCAN+rVV10 gave after the learned potential's quench.", "known_error": "It was 4% from the measured density (root mean square) in 45 oxide glasses and dense films.", "g_per_cm3": 8.22}, "thermal_conductivity": {"method": "Calculated by the harmonic theory of Allen and Feldman, in r²SCAN+rVV10 without spin, by our plane-wave PAW DFT code. That relaxed the cell's atoms again at its volume, to 0.003 eV/Å, and found its force constants by perturbation theory, at 500 eV and Γ. They were interpolated to 4×4×4 wavevectors, with the long-ranged forces of the Born charges. A mode's diffusivity sums its couplings to the others by the heat flux, and we gave that sum's delta function a Gaussian's standard deviation of 0.97 meV, which is four spacings of the lower half of the modes. The modes have Bose–Einstein statistics, and the structure is frozen at every temperature. Anharmonicity, the long free paths of sound waves, any electrons' heat and a film's interfaces are left out.", "known_error": "It usually reads low, and it failed its check on films. For about 55 bulk oxide glasses at room temperature, it gave a median 0.8 of the measured value, and 0.65 to 1.1 for eight in ten. About a quarter of those were measured as diffusivities, which we multiplied by our own heat capacities. For 19 oxide and nitride films the median was 0.8 too, but that range was 0.5 to 1.6, and it predicted the changes between one laboratory's films no better than assuming none. In–Zn and In–Ga–Zn oxides read 0.45 to 0.75, and no oxide of Hf or Zr could be checked. Other temperatures are nearly unchecked, and the cold values can be much lower still, as Si₃N₄'s was at 100 K.", "cautions": ["Some of these results are doubtful; see the notes after them."], "at_300_k_w_per_m_k": 0.738, "along_x_y_and_z_at_300_k_w_per_m_k": [0.732, 0.722, 0.76], "by_temperature_w_per_m_k": {"100 K": 0.39, "150 K": 0.523, "200 K": 0.621, "250 K": 0.69, "300 K": 0.738, "400 K": 0.796, "500 K": 0.828, "600 K": 0.847}, "notes_on_the_results": {"cautions": ["In this cell, some interpolated modes away from Γ are imaginary, and are left out."]}}, "dielectric_response": {"method": "Perturbation theory in r²SCAN+rVV10 by our DFT code, on a shifted 2×2×2 mesh, with the ions' part from the harmonic modes at Γ. One soft mode can dominate that part in a cell.", "known_error": "These weren't themselves checked against measurements. In 356 oxide cells both constants were a median 2% above those of a method in VASP, whose static constant erred by about 25% against measured oxides. That one was 1.6 to 1.8 times too high for five of nine films with much La or Zr, and only 0.4 to 0.6 of the four highest measured constants, those of Nb₂O₅, SrTa₂O₆, LaLuO₃ and a bismuth borate.", "electronic_dielectric_constant": 4.8, "static_dielectric_constant": 28.2, "mean_born_charges_e": {"Hf": 4.66, "La": 4.29, "N": -3.2, "O": -2.62}}, "run_times": ["r²SCAN+rVV10 relaxation, perturbation theory with a field and Allen–Feldman sums in our DFT code (101 atoms): 959 s on 16 vCPUs (AMD EPYC)."]}